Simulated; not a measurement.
{"formula": "BaSrAg2Zn2", "space_group": "P-3m1", "property": "electric field gradients and quadrupole couplings", "method": {"name": "r²SCAN", "program": "dft", "known_error": "In our tests on 74 crystals, 83 quadrupole couplings of various elements lay typically 10% from the measured ones, and within 25% four times in five, though small ones can be far off."}, "notes": ["The gradients are for atoms at rest. Vzz is the tensor's principal value of largest size. A coupling is the size of eQVzz/h, for the isotope's tabulated quadrupole moment Q (Stone, IAEA, INDC(NDS)-0833, 2021)."], "caution": "Some of these results are doubtful; see the notes after them.", "values": {"sites": {"Ba": {"Vzz_1e21_V_per_m2": -6.61, "asymmetry": 0.0, "isotope": "137Ba", "quadrupole_coupling_size_MHz": 37.7, "highest_NQR_line_MHz": 18.9}, "Sr": {"Vzz_1e21_V_per_m2": -1.33, "asymmetry": 0.0, "isotope": "87Sr", "quadrupole_coupling_size_MHz": 9.78, "highest_NQR_line_MHz": 1.63}, "Ag": {"Vzz_1e21_V_per_m2": 8.31, "asymmetry": 0.0}, "Zn": {"Vzz_1e21_V_per_m2": 6.44, "asymmetry": 0.0, "Vzz_axis": "along c", "isotope": "67Zn", "quadrupole_coupling_size_MHz": 19.0, "highest_NQR_line_MHz": 5.7}}}, "structure": {"cell": {"a": 4.653, "c": 8.77}, "sites": [["Ba", "1a", 0, 0, 0], ["Sr", "1b", 0, 0, 0.5], ["Ag", "2d", "1/3", "2/3", 0.2682], ["Zn", "2d", "1/3", "2/3", 0.7321]], "relaxed_in": "r²SCAN", "starting_structure": "a calculated one from the Alexandria database"}, "ground_state": {"method": "r²SCAN", "program": "dft", "energy_above_hull_meV_per_atom": 18, "magnetic_order": "none"}, "notes_on_the_results": {"notes": ["At Ba, Sr and Ag, a coarser mesh of k-points may change the gradient by up to a quarter, or by 0.04 × 10²¹ V/m² where it is small."]}, "run_times": {"this_property": ["r²SCAN single point with electric field gradients (6 atoms, 3,000 k-points): 14 s on 16 vCPUs (AMD EPYC).", "r²SCAN single point with electric field gradients (6 atoms, 1,536 k-points): 17 s on 4 vCPUs (AMD EPYC).", "Together these used 4.9 vCPU-minutes."]}}